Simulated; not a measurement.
{"formula": "LaScSb", "space_group": "I4/mmm", "property": "dilute substitutional solute", "of": {"solute": "P"}, "method": {"name": "r²SCAN+rVV10 supercell, relaxed in a fixed cell and corrected for its strain", "program": "dft", "known_error": "In pure non-magnetic metals, plain r²SCAN missed 22 measured heats of solution by 0.13 eV on average and up to 0.5, 32 changes of volume by 0.6 Å³ and up to 3.8, with transition metals' the worst, and 18 bindings with a vacancy by 0.07 eV and up to 0.2, and all three heats at saturation were 0.3 to 0.7 eV too high; no compound was checked; no magnet was checked in this functional."}, "notes": ["One atom of P took the place of one of Sb or Sc or La in a ferromagnetic supercell of 54 atoms that repeats every 12.8 Å, and the atoms were relaxed in the fixed cell. Each of three unlike sites was calculated.", "The values leave out spin–orbit coupling.", "The remaining notes are on the crystal's structure and ground state.", "r²SCAN+rVV10 can give a metal moments that are too large, or that the real one lacks, and can choose the wrong order."], "caution": "The crystal's structure or ground state is in some doubt; see the notes after the results.", "structure": {"cell": {"a": 4.483, "c": 17.101}, "sites": [["La", "4e", 0, 0, 0.1767], ["Sc", "4c", 0, 0.5, 0], ["Sb", "4e", 0, 0, 0.3778]], "relaxed_in": "r²SCAN+rVV10", "starting_structure": "a calculated one from the Materials Project"}, "values": {"replaces": "Sb", "heat_of_solution_from_its_element_eV": -3.15, "chemical_potential_of_the_replaced_atom_for_that_heat_from_its_element_eV": -3.01, "heat_of_solution_at_saturation_eV": 0.46, "change_of_volume_Å3_per_solute_atom": -14.2}, "ground_state": {"method": "r²SCAN+rVV10", "program": "dft", "energy_above_hull_meV_per_atom": 0, "magnetic_order": "ferromagnetic"}, "notes_on_the_results": {"notes": ["Its heat of solution on Sb is −3.15 eV, counted from black P (space group Cmce; measured enthalpies usually start from red P or else from white P, which lies higher), so dissolving it gives off heat. That is for the growth of the host that favours the solute most, with a chemical potential, counted from the element at 0 K, of −3.01 eV for Sb, in equilibrium with elemental Sc and solid La₂Sb from the Materials Project. The heat would be −0.69 eV on Sc and 1.43 eV on La, in the growth that favours each. So those differences needn't be site preferences. The P prefers the site of Sb to that of Sc by 2.56 eV where the host is grown poorest in Sb, the site of Sb to that of Sc by 2.25 eV where it is poorest in Sc, and the site of Sb to that of Sc by 2.00 eV where it is poorest in La. At saturation the heat on Sb is 0.46 eV, with chemical potentials, counted from the elements at 0 K, of −3.59 eV for P and −2.98 eV for Sb, in equilibrium with solid Sc₃P₂ from the Materials Project, solid La₂Sb from the Materials Project and solid Sc₃P from the Materials Project. The higher the heat at saturation, the less dissolves.", "With the P on Sb, relaxing moves the nearest atoms: 4 Sc by 0.07 Å inwards; 5 La by 0.12 Å inwards on average. The P ends 0.18 Å off the site, and as nearest neighbours has 4 Sc at 2.88 Å and 5 La at 3.22 to 3.55 Å. By the cell's stress and the host's bulk modulus, each atom of P would shrink the crystal by 14.2 Å³, or 49% of a mean atom's volume. For the fixed cell's strain, 0.02 eV has been taken off its energy there. The P has next to no moment. It changes the crystal's net moment by −0.14 μB.", "On Sc the P would change the volume by −6.0 Å³, and has 4 Sc at 2.60 Å and 4 Sb at 3.37 Å. On La it would change the volume by +0.9 Å³, ends 1.44 Å off the site, and has 1 Sb at 2.47 Å.", "No site between the atoms was calculated. Each cell was relaxed again after the P had been pushed 0.3 Å off its place, so that no symmetry could hold it. That gained no more than 0.02 eV. A lower form may still have been missed. Zero-point motion and the entropy of vibrations are left out.", "The remaining notes are on the crystal's structure and ground state.", "Learned potentials relaxed some other structures of this formula and put them higher, and DFT didn't calculate them, so one may still be lower.", "Spin–orbit coupling takes the ground state's density of states at the Fermi level from 0.70 to 1.00 per eV per atom. So large a change may come from a sharp peak, and is then unreliable."]}, "run_times": {"this_property": ["Choice of a supercell: 3 s on 16 vCPUs (AMD EPYC).", "r²SCAN+rVV10 single point, 6 runs (spin-polarised): from 13 s (6 atoms, 1,125 k-points) to 7.8 min (54 atoms, 5×5×5 k-mesh) on 16 vCPUs (AMD EPYC), summing to 19 min.", "r²SCAN+rVV10 relaxation in a fixed cell, 9 runs (54 atoms, 16 k-points, spin-polarised): from 81 s (4 steps) to 7.5 min (8 steps) on 16 vCPUs (AMD EPYC), summing to 35 min.", "Together these used 15 vCPU-hours.", "Its runs, timed or not, include those on the perfect crystal, but not any shared ones behind its elements' energies and its competing phases."]}}